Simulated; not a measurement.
{"formula": "Ti2TeSe", "space_group": "P2_1/c", "property": "band gap", "method": {"name": "HSE06, without phonons or spin–orbit coupling", "program": "dft", "known_error": "In our tests on 44 magnetic insulators of 3d metals, HSE06 missed the measured gap, mostly an edge of absorption, by 0.7 eV on average, and was usually too wide."}, "notes": ["Whether the gap is direct is judged in the zone of the magnetic cell, which is twice as large as the crystal's primitive cell and folds its bands.", "Spin–orbit coupling, which is left out, may narrow or close this gap.", "In our tests on 257 tellurides, it took 0.2 eV off the gap in the median, and up to 0.6.", "HSE06 can hold up moments and open a false gap in a compound that is really a metal, as many with one d electron or a mixed valence are.", "HSE06 with spin–orbit coupling isn't set up here for magnets.", "The remaining notes are on the crystal's structure and ground state.", "Without a U, r²SCAN can turn an insulating sulfide or selenide with moments into a metal, as r²SCAN did GaV₄S₈ in our tests, though most such metals had no gap in HSE06 either.", "r²SCAN can give a metal moments that are too large, or that the real one lacks, and can choose the wrong order."], "structure": {"cell": {"a": 7.49, "b": 6.575, "c": 6.57, "beta": 90.38}, "sites": [["Ti", "4e", 0.0997, 0.1924, 0.5007], ["Ti", "4e", 0.3405, 0.7066, 0.0105], ["Te", "4e", 0.3735, 0.0916, 0.222], ["Se", "4e", 0.118, 0.577, 0.2845]], "relaxed_in": "r²SCAN", "starting_structure": "a calculated one from the Alexandria database"}, "values": {"band_gap_eV": 0.44, "gap_type": "indirect", "least_direct_gap_eV": 0.58, "band_gap_with_spin_orbit_eV": null}, "ground_state": {"method": "r²SCAN", "program": "dft", "energy_above_hull_meV_per_atom": 38, "band_gap_eV": 0.0, "band_gap_with_spin_orbit_eV": 0.0, "magnetic_order": "antiferromagnetic"}, "run_times": {"this_property": ["HSE06 single point with band energies, 5 runs (32 atoms, 18 k-points, spin-polarised): from 4.7 min (bands at 12 k-points) to 9.5 min (bands at 10 k-points) on 32 vCPUs (Intel Xeon), summing to 33 min.", "PBEsol+U single point, 2 runs (32 atoms, 9 k-points, spin-polarised): 23 to 61 s each on 4 vCPUs (Intel Xeon).", "PBEsol+U search for the lowest filling of the orbitals (32 atoms, 9 k-points, spin-polarised, light settings): 6.0 min on 16 vCPUs (Intel Xeon).", "Together these used 19 vCPU-hours."]}}